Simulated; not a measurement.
{"step": "SiH3F* → SiH3* + F*", "face": "C54-TiSi₂(111)", "about": "Part of a network of reactions for the thermal atomic layer deposition of TiSi2 on itself. The slab was cut from the crystal at rev-vdW-DF2's lattice (a = 4.805, b = 8.267, c = 8.541 Å), and is 6.9 Å thick, with its lowest 42% of atoms held and Si outermost. In rev-vdW-DF2 it had the lowest surface energy of 26 endings of 9 low-index faces that aren't polar, each in its smallest cell, at chemical potentials midway between those of the film's equilibria with its two neighbouring solids. In rev-vdW-DF2's tests of this slab with Cl, CO and an adatom, a finer k-mesh than the energies' moved an energy of adsorption by up to 0.01 eV (1.1%), a wider cell (where the site was the same) by 0.006 eV (0.5%), and more held layers by 0.04 eV (3.5%), where the percentages are of those energies' mean size. The film is taken to be this form of the crystal, though it may grow in another, or be amorphous.", "method": "Plane-wave PAW DFT in our DFT code. rev-vdW-DF2 made the structures and vibrations, from starts that learned potentials proposed, and r²SCAN+rVV10, optB88-vdW and RPBE are single points on those structures. optB88-vdW is close kin to rev-vdW-DF2, so their agreement shows little, and RPBE has no dispersion, so it binds large fragments too weakly. A star marks what is adsorbed. Each fragment is alone in its cell on a clean face, where a film that grows is crowded and rough. Energies are electronic, with no zero-point energy unless they say so. The slab is Ti24Si48, with its lowest 30 atoms held, in a cell of 1.36 nm² by 22.5 Å, with a dipole correction. Its k-mesh is 2×2 shifted for structures and 3×3 for energies, which are extrapolated from a Gaussian smearing of 0.2 eV. Each energy had a search for lower electronic states. rev-vdW-DF2's also tested for a magnet, and the other methods have spin only where it found one. Wavenumbers are with the slab held still, so by the reduced mass the stretch of a bond to one of its atoms is too low, by up to about half where that atom is much the lighter. Reactants and products are each at their lowest found, and apart, from runs that aren't among those timed here. For a metal complex that any cycle doses, a whole silane, H2, O2, O3 and N2O, that is only among the forms in which it lands from the gas. Free molecules and solids were relaxed in rev-vdW-DF2 too, in cells and meshes of their own, and each method has one cutoff for them and the slab. Atoms count as bonded within 1.22 times the sum of their covalent radii plus 0.1 Å, and hollows of different stacking aren't told apart.", "search": "The learned potential PET-MAD began 18 scans and 40 guesses with the bonds half made, and refined the lowest, which it also tried at 24 other places. Another learned potential climbed from 32 copies of the lowest tops. DFT tried 3 of the lowest paths, and a lower one may exist. Moves between sites and conformers are taken to be faster than the step. One calculator jumped between all these structures, which is the likely cause of any warning on its trajectory's energy.", "known_errors": ["Against 15 barriers of small molecules on Ru, Rh, Ir and NiAl, derived from measurements (three are those of functionals that match molecular beams, one of them RPBE), the mean absolute error was 0.41 eV (46% of the mean size) in rev-vdW-DF2, 0.50 (55%) in r²SCAN+rVV10, 0.35 (39%) in optB88-vdW and 0.16 (18%) in RPBE. On average rev-vdW-DF2 put the 7 from the gas 0.56 eV (77%) too low, the 5 splittings on the surface 0.29 eV (31%) too low and the 3 recombinations 0.28 eV (22%) too high. In rev-vdW-DF2, 29 differences between them of over 0.2 eV (0.87 on average) were 58% off, and 86% had the right sign. So rev-vdW-DF2 missed our pass mark (0.2 eV and 25%, with differences under 50% off and 85% right in sign). RPBE met it. Trends between faces are barely tested. No measured case had a halogen, a precursor or a large ligand, or was on Mo or a silicide.", "A random 162 steps were searched again on PET-MAD alone, about three times as hard and from another seed. In rev-vdW-DF2 its top was over 0.1 eV lower (about 14% of a typical barrier) in 24, and that much higher in 11. Only 10 of the lower ones were converged saddles that lead to the products, and those were at most 0.5 eV lower.", "As a test of the program alone, VASP made r²SCAN+rVV10 single points on the same structures for 1099 steps of smaller fragments without spin. Its barriers differed from our DFT code's by a mean 0.004 eV (0.6% of their mean size), and by at most 0.03."], "outcome": "The top is a saddle that was converged on DFT's forces, with a negative curvature along its mode. DFT relaxations from its two sides gave the structures before and after it. Those could stop at 0.05 eV/Å, so either may be a shelf and no true minimum.", "top_above_the_reactants_eV": {"rev-vdW-DF2": 0.52, "r²SCAN+rVV10": 0.59, "optB88-vdW": 0.5, "RPBE": 0.54, "range": "0.09 eV, 17% of their mean size (0.09 eV without RPBE)"}, "top_above_the_free_molecule_eV": {"rev-vdW-DF2": 0.07, "r²SCAN+rVV10": 0.09, "optB88-vdW": 0.12, "RPBE": 0.63, "range": "0.56 eV, 246% of their mean size (0.05 eV without RPBE)", "signs": "agree"}, "reaction_energy_eV": {"rev-vdW-DF2": 0.02, "r²SCAN+rVV10": 0.05, "optB88-vdW": -0.02, "RPBE": -0.08, "range": "0.13 eV, of values near zero (0.07 eV without RPBE)", "signs": "differ, but only by RPBE's"}, "rates": {"about": "By transition-state theory, at kT/h over the highest in free energy of the top and the two sides, with no tunnelling, diffusion or count of equivalent paths. Where two fragments meet, a constant is per site, and is to be multiplied by both coverages. The adsorbate's atoms vibrate harmonically on a rigid slab, with imaginary modes and those under 50 cm⁻¹ raised to that, which understates the entropy of what is loosely bound.", "°C": [200, 300, 400], "forward": {"rev-vdW-DF2_zero_point_change_to_the_top_eV": -0.01, "rev-vdW-DF2_prefactor_over_the_top_at_300_°C_per_s": "8.2e+11", "log10_rate_constant_per_s": {"rev-vdW-DF2": [6.4, 7.4, 8.1], "r²SCAN+rVV10": [5.6, 6.8, 7.5], "optB88-vdW": [6.6, 7.6, 8.2], "RPBE": [6.2, 7.2, 7.9], "range": [1.0, 0.8, 0.7], "range_without_RPBE": [1.0, 0.8, 0.7]}}, "backward": {"rev-vdW-DF2_zero_point_change_to_the_top_eV": 0.0, "rev-vdW-DF2_prefactor_over_the_top_at_300_°C_per_s": "1.6e+12", "log10_rate_constant_per_s": {"rev-vdW-DF2": [6.8, 7.8, 8.4], "r²SCAN+rVV10": [6.4, 7.4, 8.1], "optB88-vdW": [6.7, 7.6, 8.3], "RPBE": [5.5, 6.7, 7.5], "range": [1.3, 1.1, 0.9], "range_without_RPBE": [0.4, 0.4, 0.3]}}, "from_the_gas": {"about": "Of an ideal gas that is trapped at every collision, and then either leaves or takes this step, on 15 sites a nm².", "collisions_per_site_and_s_at_10_Pa": [11000.0, 10000.0, 9600.0], "log10_chance_per_collision": {"rev-vdW-DF2": [-4.8, -4.6, -4.4], "r²SCAN+rVV10": [-5.0, -4.7, -4.5], "optB88-vdW": [-5.3, -5.0, -4.7], "RPBE": [-10.8, -9.5, -8.5], "range": [6.0, 4.9, 4.1], "range_without_RPBE": [0.5, 0.4, 0.3]}}}, "in_rev-vdW-DF2": {"apart": {"SiH3F*": "Si to 1 Si and 1 Ti; H to 1 Ti", "F*": "F to 1 Si", "SiH3*": "Si to 1 Si and 1 Ti; H to 1 Ti"}, "along_the_path": {"before": {"eV_against_the_top_on_the_structures_mesh": -0.47, "parting_F1–Si2_Å": 1.64, "bonded": "Si to 1 Si and 1 Ti; H to 1 Si and 1 Ti"}, "top": {"eV_against_the_top_on_the_structures_mesh": 0.0, "parting_F1–Si2_Å": 2.38, "bonded": "F to 1 Si; Si to 1 Si and 1 Ti; H to 1 Ti"}, "after": {"eV_against_the_top_on_the_structures_mesh": -0.3, "parting_F1–Si2_Å": 2.93, "bonded": "F to 1 Si; Si to 1 Si and 1 Ti; H to 1 Ti"}}, "at_the_top": {"bonds_to_the_slab_Å": {"F1–Si(s)": [1.71], "Si2–Si(s)": [2.44], "Si2–Ti(s)": [2.61], "H4–Ti(s)": [1.91]}, "own_bonds_Å": {"Si2–H3": 1.49, "Si2–H4": 1.58, "Si2–H5": 1.49}, "bader_charge_e": -0.92, "bader_charges_e": {"F1": -0.86, "Si2": 1.85, "H3": -0.63, "H4": -0.65, "H5": -0.63}, "work_function_eV": {"clean": 4.68, "with_it": 4.66}, "d_band_centre_of_the_bonded_atoms_when_clean_eV": 1.13, "largest_move_of_a_slab_atom_Å": 0.49, "wavenumbers_cm-1": "67 81 113 170 282 393 454 493 672 708 899 1209 1572 2150 2175", "structure_Å": "F1 0.00 0.00 1.92; Si2 1.49 1.84 1.66; H3 2.44 0.93 2.36; H4 2.43 2.82 0.85; H5 0.74 2.68 2.64; Si(s) 0.02 0.46 0.28; Ti(s) 1.66 2.48 -0.86"}}, "doubts": ["Some of these results are doubtful; see the notes after them."], "notes_on_the_results": {"doubts": ["On a rigid slab the saddle has no imaginary mode, so its lowest one is left out of the rates."]}, "run_times": ["a search for a fragment's poses with the learned potential PET-MAD (77 atoms): 250 s on 16 vCPUs (AMD EPYC).", "a search for a step's saddles with the learned potential PET-MAD (77 atoms): 828 s on 16 vCPUs (AMD EPYC).", "rev-vdW-DF2 search for a saddle and its ends in our DFT code, with the learned potential PET-MAD choosing the steps, 2 runs (77 atoms): 326 to 625 s each on 16 vCPUs (AMD EPYC).", "rev-vdW-DF2 relaxation of a slab in our DFT code (72 atoms): 25 s on 16 vCPUs (AMD EPYC).", "rev-vdW-DF2 single point on a slab in our DFT code, with a search for lower electronic states, 3 runs (72 to 77 atoms): 15 to 249 s each on 16 vCPUs (AMD EPYC).", "r²SCAN+rVV10 single point on a slab in our DFT code, with a search for lower electronic states, 2 runs (72 to 77 atoms): 68 to 114 s each on 16 vCPUs (AMD EPYC).", "optB88-vdW single point on a slab in our DFT code, with a search for lower electronic states, 2 runs (72 to 77 atoms): 23 to 40 s each on 16 vCPUs (AMD EPYC).", "RPBE single point on a slab in our DFT code, with a search for lower electronic states, 2 runs (72 to 77 atoms): 29 to 31 s each on 16 vCPUs (AMD EPYC).", "searches for saddles and their ends with a learned potential, and not DFT (77 atoms): 29 s on one shared H100.", "rev-vdW-DF2 force constants of an adsorbate by finite differences in our DFT code (77 atoms): 394 s on 16 vCPUs (AMD EPYC)."]}